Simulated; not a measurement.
{"material": "amorphous Si₄₀Al₃₁Ti₁₉B₁₀ oxide", "nominal_atomic_percent": {"Al": 11.09, "B": 3.58, "O": 64.22, "Si": 14.31, "Ti": 6.8}, "how_its_cells_were_made": "The learned potential PET-MAD-S 1.6 cooled 6 melts of about 99 atoms (starting temperature 3900 to 4400 K) at 110 to 120 K/ps, with its pressure corrected to DFT's, to 45% of their starting temperature, and then to 300 K in a few ps. VASP, in r²SCAN+rVV10 without spin, then relaxed each glass's atoms and volume at 0 K. Springs kept the hot anions from pairing. So fast a quench leaves more disorder than a real glass has, and the composition may really crystallise or unmix.", "cell": "Number 6 of 6. One cell's values scatter about the glass's.", "atoms_in_the_cell": {"Al": 10, "B": 4, "O": 63, "Si": 14, "Ti": 7}, "structure": {"method": "A learned potential's quench, last relaxed in r²SCAN+rVV10 by our DFT code.", "cubic_cell_side_angstrom": 10.67, "positions_angstrom": {"Al": [[9.78, 5.81, 4.28], [8.41, 3.29, 6.28], [0.35, 10.32, 4.36], [7.49, 7.56, 2.81], [7.42, 6.08, 5.5], [4.56, 7.03, 4.06], [2.16, 9.03, 9.9], [2.96, 6.63, 6.32], [0.78, 10.32, 1.44], [2.76, 3.71, 7.12]], "B": [[3.26, 4.43, 4.31], [9.34, 10.11, 7.17], [4.92, 4.86, 0.1], [5.73, 4.51, 3.95]], "O": [[8.5, 1.83, 9.77], [9.87, 8.93, 6.69], [5.73, 8.48, 8.96], [4.41, 3.84, 7.53], [6.72, 0.39, 4.36], [4.48, 1.61, 1.19], [2.11, 5.39, 7.36], [7.99, 9.07, 9.98], [3.57, 4.77, 0.34], [5.94, 2.81, 9.34], [5.88, 0.06, 9.84], [1.56, 10.31, 5.68], [0.03, 6.82, 8.11], [0.66, 8.94, 0.23], [8.41, 3.79, 1.2], [3.05, 1.58, 3.48], [2.11, 0.01, 9.24], [4.21, 10.06, 2.62], [6.82, 4.01, 3.29], [8.34, 6.91, 4.23], [4.39, 6.79, 7.25], [0.6, 1.48, 4.63], [3.77, 8.32, 5.11], [2.66, 2.7, 9.89], [7.12, 6.45, 7.17], [5.13, 1.23, 7.49], [0.03, 5.97, 2.74], [4.08, 7.34, 2.41], [1.8, 8.02, 6.52], [5.96, 9.46, 6.35], [8.66, 4.8, 5.47], [5.94, 8.74, 1.04], [9.96, 1.9, 2.44], [7.21, 1.38, 1.37], [9.78, 0.12, 0.84], [4.55, 3.91, 3.93], [10.6, 3.93, 3.92], [7.14, 6.17, 1.82], [2.28, 7.43, 9.18], [9.53, 2.64, 7.41], [6.79, 3.14, 6.77], [2.39, 4.5, 3.22], [2.13, 2.07, 7.45], [8.3, 0.08, 6.53], [0.03, 6.64, 5.48], [2.71, 3.42, 5.36], [1.25, 4.97, 9.71], [3.37, 5.81, 4.85], [9.84, 0.06, 8.26], [5.78, 4.09, 0.91], [5.89, 5.78, 4.58], [5.45, 5.68, 9.83], [9.31, 10.3, 4.22], [6.07, 8.27, 3.8], [3.48, 9.02, 0.34], [3.83, 0.09, 5.38], [3.54, 9.51, 7.54], [0.34, 1.97, 9.45], [2.1, 0.71, 1.23], [8.74, 2.11, 4.84], [8.68, 8.48, 1.92], [1.03, 9.65, 2.99], [1.11, 3.86, 1.25]], "Si": [[3.43, 0.79, 2.09], [6.41, 9.23, 10.25], [10.12, 2.39, 3.91], [4.36, 8.69, 1.61], [9.65, 1.66, 8.66], [1.86, 1.56, 9.02], [2.88, 9.39, 6.04], [1.42, 6.19, 8.7], [0.16, 7.62, 6.69], [8.2, 0.47, 4.96], [7.11, 4.57, 1.77], [5.59, 2.78, 7.76], [0.92, 4.65, 2.67], [2.17, 4.04, 0.02]], "Ti": [[5.42, 9.81, 4.67], [8.82, 1.99, 0.93], [5.74, 6.67, 8.3], [2.5, 1.49, 5.15], [5.19, 10.14, 7.85], [9.41, 9.05, 0.45], [5.91, 1.75, 0.14]]}}, "density": {"method": "The volume that VASP's r²SCAN+rVV10 gave after the learned potential's quench.", "known_error": "It was 4% from the measured density (root mean square) in 45 oxide glasses and dense films.", "g_per_cm3": 2.8}, "thermal_conductivity": {"method": "Calculated by the harmonic theory of Allen and Feldman, in r²SCAN+rVV10 without spin, by our plane-wave PAW DFT code. That relaxed the cell's atoms again at its volume, to 0.003 eV/Å, and found its force constants by perturbation theory, at 500 eV and Γ. They were interpolated to 4×4×4 wavevectors, with the long-ranged forces of the Born charges. A mode's diffusivity sums its couplings to the others by the heat flux, and we gave that sum's delta function a Gaussian's standard deviation of 1.5 meV, which is four spacings of the lower half of the modes. The modes have Bose–Einstein statistics, and the structure is frozen at every temperature. Anharmonicity, the long free paths of sound waves, any electrons' heat and a film's interfaces are left out.", "known_error": "It usually reads low, and it failed its check on films. For about 55 bulk oxide glasses at room temperature, it gave a median 0.8 of the measured value, and 0.65 to 1.1 for eight in ten. About a quarter of those were measured as diffusivities, which we multiplied by our own heat capacities. For 19 oxide and nitride films the median was 0.8 too, but that range was 0.5 to 1.6, and it predicted the changes between one laboratory's films no better than assuming none. In–Zn and In–Ga–Zn oxides read 0.45 to 0.75, and no oxide of Hf or Zr could be checked. Other temperatures are nearly unchecked, and the cold values can be much lower still, as Si₃N₄'s was at 100 K.", "at_300_k_w_per_m_k": 0.986, "along_x_y_and_z_at_300_k_w_per_m_k": [1.01, 0.959, 0.988], "by_temperature_w_per_m_k": {"100 K": 0.466, "150 K": 0.664, "200 K": 0.805, "250 K": 0.908, "300 K": 0.986, "400 K": 1.09, "500 K": 1.16, "600 K": 1.2}}, "dielectric_response": {"method": "Perturbation theory in r²SCAN+rVV10 by our DFT code, on a shifted 2×2×2 mesh, with the ions' part from the harmonic modes at Γ. One soft mode can dominate that part in a cell.", "known_error": "These weren't themselves checked against measurements. In 356 oxide cells both constants were a median 2% above those of a method in VASP, whose static constant erred by about 25% against measured oxides. That one was 1.6 to 1.8 times too high for five of nine films with much La or Zr, and only 0.4 to 0.6 of the four highest measured constants, those of Nb₂O₅, SrTa₂O₆, LaLuO₃ and a bismuth borate.", "electronic_dielectric_constant": 2.88, "static_dielectric_constant": 8.03, "mean_born_charges_e": {"Al": 2.89, "B": 2.51, "O": -1.83, "Si": 3.41, "Ti": 4.1}}, "run_times": ["r²SCAN+rVV10 relaxation, perturbation theory with a field and Allen–Feldman sums in our DFT code (98 atoms): 358 s on 16 vCPUs (AMD EPYC)."]}